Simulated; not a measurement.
{"formula": "Co3OF5", "space_group": "P2_1", "property": "electric field gradients and quadrupole couplings", "method": {"name": "r²SCAN+U (U = 2.3 eV on Co)", "program": "dft", "known_error": "In our tests on 74 crystals, none a known magnet or with a U, 83 quadrupole couplings lay typically 10% from the measured ones, but small ones can be far off, and in four salts with nearly degenerate d orbitals Fe's Mössbauer splittings were mostly 1.6 to 3 times too large."}, "notes": ["The gradients are for atoms at rest. Vzz is the tensor's principal value of largest size. A coupling is the size of eQVzz/h, for the isotope's tabulated quadrupole moment Q (Stone, IAEA, INDC(NDS)-0833, 2021). A site's number counts its element's sites in the structure's order.", "The gradients are those of the magnetic state, whose order, uneven filling of the orbitals or slight distortion can give a site a gradient or an asymmetry that the structure's symmetry forbids. Where it makes a site's atoms differ, the largest is given. An NQR line leaves out the hyperfine field of that order, which would split it.", "The remaining notes are on the crystal's structure and ground state.", "In our tests on five chlorides and bromides, the gap in r²SCAN with a U was up to 1.5 eV too narrow. We have tested no fluoride, whose gap may be several eV too narrow.", "r²SCAN+U can choose the wrong magnetic order, or give one to a crystal that really has none."], "caution": "The crystal's structure or ground state is in some doubt; see the notes after the results.", "values": {"sites": {"Co1": {"Vzz_1e21_V_per_m2": -9.98, "asymmetry": 0.49, "Vzz_axis": "at 44° to its shortest bond (to O)", "isotope": "59Co", "quadrupole_coupling_size_MHz": 101, "highest_NQR_line_MHz": 21.2}, "Co2": {"Vzz_1e21_V_per_m2": -10.1, "asymmetry": 0.2, "Vzz_axis": "at 89° to its shortest bond (to F)", "isotope": "59Co", "quadrupole_coupling_size_MHz": 103, "highest_NQR_line_MHz": 22.0}, "Co3": {"Vzz_1e21_V_per_m2": 7.42, "asymmetry": 0.26, "Vzz_axis": "towards a neighbouring O", "isotope": "59Co", "quadrupole_coupling_size_MHz": 75.3, "highest_NQR_line_MHz": 16.0}, "O": {"Vzz_1e21_V_per_m2": -3.46, "asymmetry": 0.27, "isotope": "17O", "quadrupole_coupling_size_MHz": 2.14, "highest_NQR_line_MHz": 0.634}, "F1": {"Vzz_1e21_V_per_m2": -7.02, "asymmetry": 0.7}, "F2": {"Vzz_1e21_V_per_m2": -7.87, "asymmetry": 0.46}, "F3": {"Vzz_1e21_V_per_m2": -7.45, "asymmetry": 0.44}, "F4": {"Vzz_1e21_V_per_m2": -8.16, "asymmetry": 0.61}, "F5": {"Vzz_1e21_V_per_m2": -7.59, "asymmetry": 0.43}}}, "structure": {"cell": {"a": 5.625, "b": 4.624, "c": 7.813, "beta": 92.5}, "sites": [["Co", "2a", 0.0777, -0.0101, 0.331], ["Co", "2a", 0.253, 0.5, 0.9905], ["Co", "2a", 0.3989, 0.9467, 0.6733], ["O", "2a", 0.217, 0.6891, 0.7617], ["F", "2a", 0.046, 0.7853, 0.1023], ["F", "2a", 0.1273, 0.1796, 0.564], ["F", "2a", 0.2898, 0.2907, 0.2295], ["F", "2a", 0.392, 0.77, 0.4302], ["F", "2a", 0.4501, 0.1827, 0.8925]], "relaxed_in": "r²SCAN+U (U = 2.3 eV on Co)", "starting_structure": "a calculated one from the Materials Project"}, "ground_state": {"method": "r²SCAN+U", "program": "dft", "energy_above_hull_meV_per_atom": 51, "magnetic_order": "antiferromagnetic"}, "notes_on_the_results": {"notes": ["By Löwdin's projections, Co1's d orbitals hold 7.18 electrons, and dxy + dx²−y² − (dxz + dyz)/2 − dz² is −0.32, with z along the axis of Vzz; Co2's d orbitals hold 7.18 electrons, and dxy + dx²−y² − (dxz + dyz)/2 − dz² is −0.34, with z along the axis of Vzz; Co3's d orbitals hold 6.93 electrons, and dxy + dx²−y² − (dxz + dyz)/2 − dz² is +0.53, with z along the axis of Vzz. These counts move charge from anions to cations, so they compare only between sites with like neighbours, and to about 0.03 electron. A positive imbalance makes Vzz more positive, but uneven p orbitals, which aren't counted, often outweigh it.", "The remaining notes are on the crystal's structure and ground state.", "Another structure of this formula, one from the Materials Project in space group Pmn2_1, lies 8 meV per atom below the crystal.", "The electrons with a U may settle in several states, and this is the lowest that a search found in this cell."]}, "run_times": {"this_property": ["r²SCAN+U single point with electric field gradients (18 atoms, 196 k-points, spin-polarised): 2.7 min on 16 vCPUs (Intel Xeon).", "r²SCAN+U single point (18 atoms, 196 k-points, spin-polarised): 2.8 min on 16 vCPUs (Intel Xeon).", "Together these used 89 vCPU-minutes."]}}